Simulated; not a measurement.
{"material": "amorphous Zn₅₄In₃₁Al₁₅ oxide", "nominal_atomic_percent": {"Al": 6.73, "In": 13.9, "O": 55.16, "Zn": 24.22}, "how_its_cells_were_made": "The learned potential PET-MAD-S 1.6 cooled 6 melts of about 99 atoms (starting temperature 2800 to 3600 K) at 62 to 240 K/ps, with its pressure corrected to DFT's, to 45% of their starting temperature, and then to 300 K in a few ps. VASP, in r²SCAN+rVV10 without spin, then relaxed each glass's atoms and volume at 0 K. Springs kept the hot anions from pairing. So fast a quench leaves more disorder than a real glass has, and the composition may really crystallise or unmix.", "cell": "Number 6 of 6. One cell's values scatter about the glass's.", "atoms_in_the_cell": {"Al": 7, "In": 13, "O": 53, "Zn": 23}, "structure": {"method": "A learned potential's quench, last relaxed in r²SCAN+rVV10 by our DFT code.", "cubic_cell_side_angstrom": 10.748, "positions_angstrom": {"Al": [[8.56, 4.89, 3.54], [4.98, 4.06, 6.7], [3.25, 7.7, 9.89], [8.96, 4.09, 9.16], [4.02, 7.32, 6.79], [9.38, 9.95, 5.22], [6.2, 9.32, 5.82]], "In": [[1.31, 5.88, 8.15], [5.48, 3.84, 2.82], [10.06, 2.1, 4.24], [8.27, 9.01, 0.32], [0.72, 1.08, 7.32], [5.39, 6.67, 1.36], [2.05, 3.97, 5.03], [2.91, 4.54, 0.04], [1.87, 9.69, 4.76], [0.22, 1.71, 0.18], [10.53, 10.26, 2.33], [7.52, 2.1, 6.38], [4.61, 1.57, 4.61]], "O": [[0.12, 0.14, 4.4], [8.53, 3.43, 7.6], [7.33, 7.38, 1.53], [8.81, 9.53, 3.41], [9.3, 1.51, 2.23], [1.8, 5.85, 3.39], [1.43, 0.68, 1.53], [0.95, 3.09, 3.54], [3.99, 8.21, 2.09], [0.47, 2.7, 6.16], [5.95, 8.27, 4.44], [1.57, 3.37, 0.99], [1.44, 1.41, 9.22], [2.96, 7.78, 5.38], [4.87, 4.67, 0.74], [10.07, 5.31, 8.51], [5.07, 8.69, 7.07], [0.07, 8.48, 5.35], [7.26, 0.83, 7.98], [1.4, 8.89, 2.72], [0.39, 7.75, 8.59], [7.84, 5.15, 10.06], [3.47, 3.14, 6.33], [9.5, 2.99, 10.41], [2.38, 4.26, 8.85], [4.95, 7.78, 10.35], [9.02, 3.81, 4.82], [10.08, 10.27, 0.24], [5.12, 5.86, 3.32], [6.55, 2.42, 10.74], [9.76, 5.36, 2.37], [4.14, 0.99, 8.63], [7.45, 4.15, 2.35], [6.03, 1.67, 3.0], [0.94, 5.43, 6.12], [7.92, 9.22, 6.04], [9.99, 10.44, 7.03], [6.86, 10.25, 1.24], [5.45, 0.2, 5.83], [5.31, 3.58, 8.36], [8.42, 0.9, 4.95], [3.64, 3.14, 3.51], [4.9, 5.81, 6.35], [2.35, 9.16, 10.21], [7.97, 6.3, 4.38], [3.1, 7.05, 8.25], [8.05, 8.5, 9.09], [9.82, 7.51, 0.26], [4.11, 0.21, 0.74], [5.99, 3.24, 5.48], [3.13, 0.3, 3.79], [2.13, 10.29, 6.81], [2.38, 6.53, 0.2]], "Zn": [[7.67, 0.49, 3.04], [2.29, 2.06, 2.55], [4.18, 7.61, 3.9], [4.09, 10.41, 7.23], [0.47, 8.72, 10.35], [7.7, 7.96, 3.42], [5.22, 9.35, 0.66], [8.19, 2.78, 1.12], [9.28, 7.05, 9.03], [0.7, 4.59, 2.28], [3.19, 2.65, 8.27], [5.69, 1.19, 1.15], [5.96, 1.65, 9.02], [2.87, 0.24, 9.96], [2.92, 10.06, 2.02], [6.22, 6.23, 5.0], [8.71, 6.01, 0.91], [2.11, 7.22, 2.02], [6.15, 4.25, 10.0], [0.93, 6.89, 4.77], [0.53, 8.93, 7.19], [9.96, 4.28, 6.51], [8.2, 9.94, 7.89]]}}, "density": {"method": "The volume that VASP's r²SCAN+rVV10 gave after the learned potential's quench.", "known_error": "It was 4% from the measured density (root mean square) in 45 oxide glasses and dense films.", "g_per_cm3": 5.39}, "thermal_conductivity": {"method": "Calculated by the harmonic theory of Allen and Feldman, in r²SCAN+rVV10 without spin, by our plane-wave PAW DFT code. That relaxed the cell's atoms again at its volume, to 0.003 eV/Å, and found its force constants by perturbation theory, at 500 eV and Γ. They were interpolated to 4×4×4 wavevectors, with the long-ranged forces of the Born charges. A mode's diffusivity sums its couplings to the others by the heat flux, and we gave that sum's delta function a Gaussian's standard deviation of 1.1 meV, which is four spacings of the lower half of the modes. The modes have Bose–Einstein statistics, and the structure is frozen at every temperature. Anharmonicity, the long free paths of sound waves, any electrons' heat and a film's interfaces are left out.", "known_error": "It usually reads low, and it failed its check on films. For about 55 bulk oxide glasses at room temperature, it gave a median 0.8 of the measured value, and 0.65 to 1.1 for eight in ten. About a quarter of those were measured as diffusivities, which we multiplied by our own heat capacities. For 19 oxide and nitride films the median was 0.8 too, but that range was 0.5 to 1.6, and it predicted the changes between one laboratory's films no better than assuming none. In–Zn and In–Ga–Zn oxides read 0.45 to 0.75, and no oxide of Hf or Zr could be checked. Other temperatures are nearly unchecked, and the cold values can be much lower still, as Si₃N₄'s was at 100 K.", "at_300_k_w_per_m_k": 0.695, "along_x_y_and_z_at_300_k_w_per_m_k": [0.709, 0.698, 0.677], "by_temperature_w_per_m_k": {"100 K": 0.407, "150 K": 0.524, "200 K": 0.603, "250 K": 0.657, "300 K": 0.695, "400 K": 0.74, "500 K": 0.765, "600 K": 0.779}}, "dielectric_response": {"method": "Perturbation theory in r²SCAN+rVV10 by our DFT code, on a shifted 2×2×2 mesh, with the ions' part from the harmonic modes at Γ. One soft mode can dominate that part in a cell.", "known_error": "These weren't themselves checked against measurements. In 356 oxide cells both constants were a median 2% above those of a method in VASP, whose static constant erred by about 25% against measured oxides. That one was 1.6 to 1.8 times too high for five of nine films with much La or Zr, and only 0.4 to 0.6 of the four highest measured constants, those of Nb₂O₅, SrTa₂O₆, LaLuO₃ and a bismuth borate.", "electronic_dielectric_constant": 3.87, "static_dielectric_constant": 12.0, "mean_born_charges_e": {"Al": 2.72, "In": 3.09, "O": -2.01, "Zn": 2.06}}, "notes_on_the_results": {"remarks": ["1 of the 6 melts showed Bragg peaks at first, and ended amorphous only when cooled again, faster."]}, "run_times": ["r²SCAN+rVV10 relaxation, perturbation theory with a field and Allen–Feldman sums in our DFT code (96 atoms): 613 s on 16 vCPUs (AMD EPYC)."]}